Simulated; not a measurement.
{"formula": "CdNiGe2O6", "space_group": "C2/c", "property": "orbital make-up of the electronic states", "method": {"name": "r²SCAN+U (U = 2.4 eV on Ni), with Löwdin's projections of the states", "program": "our DFT code", "known_error": "In our tests on eleven compounds of Cr to Ni, VASP's U, which acts on other orbitals than our DFT code's, gave the d states 1 to 9 points more of the valence edge, in one made the lowest empty state another band's, and moved the d states' centre up by up to 0.4 eV and the anion's p down by up to 0.6 in the five where those were compared, while another choice of orbitals often changes a share by 10 to 60% of itself."}, "notes": ["Our DFT code projects the states on free atoms' orbitals, made orthogonal by Löwdin's method, and our own script averages over energy, so counts and shares are approximate.", "A shell's centre is the mean energy of the middle 80% of its filled states, over all its element's atoms, and its marks are the means around their 10% and 90% points. Its count includes its share of the bonds, so a formally empty shell has one too.", "What a shell has below the lowest energy that is counted, as in the 2s bands of N, O and F, is left out, so its count can be short.", "In our tests against measurement (in arXiv:1505.05245 and arXiv:2007.11150), r²SCAN put the d states of Zn and Cd 1.6 to 3.2 eV too high.", "Energies are from the valence-band top, and states are counted down to −12 eV, or −17 for Cd 4d and Ge 4s. A shell may have gaps between its marks, so its centre is a mean and needn't be a level. Weight in a distant band can pull a mark far out, and the centre too.", "The U lowers the filled states of the shell that it acts on and raises the empty ones, so these figures depend on its size.", "The shares of the highest filled and the lowest empty state are means over any states that are degenerate with them. Those within 0.3 eV can differ, since a flatter band nearby can outweigh that state.", "The remaining notes are on the crystal's structure and ground state.", "In our tests on oxides of divalent Mn or Ni, the gap in r²SCAN with a U was mostly too narrow, by up to 1.8 eV.", "r²SCAN+U can choose the wrong magnetic order, or give one to a crystal that really has none."], "caution": "Some of these results are doubtful; see the notes after them.", "values": {"filled_shells": {"Cd 4d": {"electrons_per_atom": 9.9, "centre_eV": -6.45, "lower_mark_eV": -6.9, "upper_mark_eV": -4.5}, "Ni 3d": {"electrons_per_atom": 8.2, "centre_eV": -2.18, "lower_mark_eV": -4.8, "upper_mark_eV": -0.6}, "Ge 4s": {"electrons_per_atom": 0.5, "centre_eV": -7.79, "lower_mark_eV": -8.9, "upper_mark_eV": -4.7}, "Ge 4p": {"electrons_per_atom": 1.0, "centre_eV": -4.68, "lower_mark_eV": -7.0, "upper_mark_eV": -2.0}, "O 2p": {"electrons_per_atom": 5.1, "centre_eV": -3.0, "lower_mark_eV": -6.5, "upper_mark_eV": -0.8}}, "shares_within_0.3_eV_of_the_valence_band_top_percent": {"O 2p": 72, "Ni 3d": 23, "Cd 4d": 1, "Ge 4p": 1, "the rest": 2}, "shares_within_0.3_eV_of_the_conduction_band_bottom_percent": {"Ge 4s": 23, "O 2p": 11, "Ge 4p": 1, "the rest": 64}, "shares_of_the_highest_filled_state_percent": {"O 2p": 72, "Ni 3d": 24, "Ge 4p": 1, "Cd 4d": 1, "the rest": 2}, "shares_of_the_lowest_empty_state_percent": {"Ge 4s": 24, "O 2p": 7, "the rest": 68}}, "structure": {"cell": {"a": 9.948, "b": 9.093, "c": 5.334, "beta": 103.65}, "sites": [["Cd", "4e", 0, 0.2138, 0.25], ["Ni", "4e", 0, 0.5899, 0.25], ["Ge", "8f", 0.2081, 0.0946, 0.7867], ["O", "8f", 0.1123, 0.4164, 0.1278], ["O", "8f", 0.129, 0.2528, 0.648], ["O", "8f", 0.1417, 0.0502, 1.0616]], "relaxed_in": "r²SCAN+U (U = 2.4 eV on Ni)", "starting_structure": "a calculated one from the Alexandria database"}, "ground_state": {"method": "r²SCAN+U", "program": "our DFT code", "energy_above_hull_meV_per_atom": 9, "magnetic_order": "antiferromagnetic"}, "notes_on_the_results": {"notes": ["The rest of the states lies in shells that aren't named, such as most elements' outer s, or in no orbital, as between the atoms. At the conduction-band bottom it is so large that the named shells are a poor description. Most metals' empty p shells aren't projected on, so their neighbours' counts and shares take in part of that weight.", "The remaining notes are on the crystal's structure and ground state.", "The crystal's relaxation moved far from the starting structure."]}, "run_times": {"this_property": ["Our DFT code, r²SCAN+U single point with density of states (40 atoms, 45 k-points, 396-point k-mesh for the density of states, spin-polarised): 5.3 min on 16 vCPUs (Intel Xeon)."]}}